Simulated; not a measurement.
{"formula": "YNiIn", "space_group": "Pnma", "property": "plasma frequency and Fermi velocity", "method": {"name": "r²SCAN", "program": "The DFT code and BoltzTraP2 26.3.1", "known_error": "In our tests on 28 metals, its plasma frequencies missed the measured ones by 13% in the median and were mostly too high, most of all in the magnets Fe and FeSn, at 1.7 and 2.6 times the measured."}, "notes": ["BoltzTraP2 interpolated the bands from 1001 irreducible k-points. The sums over the Fermi surface are at 300 K, without spin–orbit coupling. The plasma frequency is Drude's, unscreened. All electrons are taken to have one mean free path λ, which isn't calculated. Correlations that make electrons heavier are left out."], "caution": "The crystal's structure or ground state is in some doubt; see the notes after the results.", "values": {"plasma_frequency_eV": 3.34, "rms_fermi_velocity_1e5_m_per_s": 3.81, "resistivity_times_mean_free_path_1e-16_ohm_m2": 18.1, "lowest_plasma_frequency_eV": 2.72, "highest_plasma_frequency_eV": 3.69, "resistivity_times_mean_free_path_along_best_axis_1e-16_ohm_m2": 15.2, "resistivity_times_mean_free_path_along_worst_axis_1e-16_ohm_m2": 25.0}, "structure": {"cell": {"a": 6.897, "b": 4.386, "c": 7.978}, "sites": [["Y", "4c", 0.0304, 0.25, 0.1797], ["Ni", "4c", 0.2606, 0.25, 0.8821], ["In", "4c", 0.1517, 0.25, 0.5634]], "relaxed_in": "r²SCAN", "starting_structure": "a calculated one from the Alexandria database"}, "ground_state": {"method": "r²SCAN", "program": "dft", "energy_above_hull_meV_per_atom": 19, "magnetic_order": "none"}, "notes_on_the_results": {"notes": ["The plasma frequency is 3.69 eV along b, 3.53 along a and 2.72 along c, with a root mean square of 3.34. On their own k-mesh, these sums have 0.59 states per eV and atom at the Fermi level.", "The resistivity times λ is 15.2 × 10⁻¹⁶ Ω m² along b, 16.8 along a and 25.0 along c, with a harmonic mean of 18.1.", "The remaining notes are on the crystal's structure and ground state.", "Another structure of this formula, one from the Materials Project in space group P-62m, lies 16 meV per atom below the crystal."]}, "run_times": {"this_property": ["r²SCAN single point with band energies, 7 runs (12 atoms, 200 k-points): from 13 s (bands at 69 k-points) to 51 s (bands at 1,001 k-points) on 16 vCPUs, summing to 2.6 min.", "BoltzTraP2, band interpolation and Boltzmann transport, 4 runs (12 atoms, 8 bands): from 4 s (69 irreducible k-points) to 8 s (1,001 irreducible k-points) on 4 vCPUs (AMD EPYC), summing to 21 s.", "Together these used 43 vCPU-minutes."]}}